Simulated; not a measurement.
{"formula": "YAl3N4", "space_group": "Cm", "property": "a dopant's or impurity's charge states, levels and formation energy", "of": {"defect": "V on Al's site", "site": ["Al", "2a", 0.7508, 0, 0.414]}, "series": ["Guests on Al's site in YAl3N4 (Cm)", "V on Al's site in different crystals"], "results": {"r²SCAN": {"method": {"name": "r²SCAN supercell at one k-point, searched from several starting structures in PBEsol, corrected for its size, and set against HSE06's band edges, with the energies of the states that are stable or nearly so from a larger supercell of 144 atoms", "program": "VASP 6.6.1 for the supercells and the alignment of the band edges, and our DFT code for the host's permittivities, gap in HSE06 and competing phases, with our own scripts for the search, the relaxations and the size correction", "known_error": "As it's run here, against 45 measured levels of 3d metals on a site (19 in Si or Ge), this method was 0.21 eV off on average, or 17% of the gap (101% at worst), and mostly too high, where guessing mid-gap is 24% off. Any that it didn't find in the gap (8) count as at its edge. That missed our pass mark, since it often mistook the change from one guest to another. As it's run here, 30 levels of 3d metals were 0.19 eV from measured ones on average, or 22% of their mean depth, and mostly too high. Any that it didn't find in the gap (1) count as at its edge. The tests of the method as it's run here weren't blind: the calculation, and our rules for which values count, were refined after results on those cases had been seen, though nothing was fitted to them. With earlier builds and no larger supercell, a blind test passed our mark on 28 levels of Ti to Cu, nearly all in tetrahedral semiconductors, whose depths were 0.18 eV from measured ones on average (21% of the mean depth), though both in gaps of over 3.5 eV were 0.8 eV too high. Formation energies were checked only for 8 interstitial 3d metals in Si, and were 0.43 eV (16%) from measured ones on average, and mostly too low.", "formation_energies": "They are VASP's, all lowered by 0.14 eV, which is our DFT code's difference from it on single points at a charge of +1, each with its own elements. That is because VASP's PAW files here are lighter."}, "values": {"host_band_gap_in_HSE06_eV": 3.71, "stable_charges": [2, 1, 0, -1], "transition_levels": [{"charges": "+2/+1", "below_conduction_band_eV": 2.08}, {"charges": "+1/0", "above_valence_band_eV": 2.16}, {"charges": "0/-1", "above_valence_band_eV": 3.61, "below_conduction_band_eV": 0.1}], "formation_energy_with_fermi_level_at_valence_band_top_eV": {"+2": -3.08, "+1": -1.45, "0": 0.71, "-1": 4.32, "-2": 8.74}, "formation_energy_with_fermi_level_in_mid_gap_eV": 0.4, "growth_for_these_energies": {"favours_the_defect": "most", "chemical_potentials_from_elements_at_0_K_eV": {"V": -0.57, "Al": -1.12}, "in_equilibrium_with": ["the phases into which the crystal would decompose, in its place", "solid VN from the Materials Project", "solid AlN from the Materials Project"]}, "unpaired_electrons": {"+2": 0, "+1": 1, "0": 2, "-1": 3}, "capture_of_a_carrier": {"charge_before": 2, "captures": "electron", "zero_phonon_line_eV": 2.08, "relaxation_energy_eV": 0.66, "mean_phonon_energy_meV": 88, "huang_rhys_factor": 7.5, "classical_barrier_to_nonradiative_capture_eV": 0.77, "emission_peak_if_radiative_eV": 1.42, "emission_width_at_300_K_eV": 0.58}}, "bader_charges": {"method": "Bader's partition of r²SCAN's density in our DFT code, on VASP's structures and spins, in units of e. They are usually much smaller than formal charges.", "by_the_cell's_charge": {"+2": {"guest": 1.99, "atom_that_it_replaces": 2.48, "nearest_neighbours": [{"element": "N", "count": 4, "mean_charge": -1.92, "in_the_perfect_crystal": -2.36}]}, "+1": {"guest": 1.85, "atom_that_it_replaces": 2.48, "nearest_neighbours": [{"element": "N", "count": 4, "mean_charge": -2.05, "in_the_perfect_crystal": -2.36}]}, "0": {"guest": 1.65, "atom_that_it_replaces": 2.48, "nearest_neighbours": [{"element": "N", "count": 4, "mean_charge": -2.16, "in_the_perfect_crystal": -2.36}]}, "−1": {"guest": 1.34, "atom_that_it_replaces": 2.48, "nearest_neighbours": [{"element": "N", "count": 4, "mean_charge": -2.23, "in_the_perfect_crystal": -2.36}]}}}, "second_code": {"method": "Our DFT code repeated the stable states in r²SCAN as single points on VASP's structures and spins, with its own PAW files and its own energies of the elements. It then searched each for a lower electronic state, with the spin free and the atoms held. The structures, the band edges, any change in a larger supercell and any hydrogen-like estimate are taken from the first calculation, so those aren't checked.", "levels_above_valence_band": {"(+2/+1)": {"dft_eV": 1.68, "difference_as_percent_of_the_gap": 1.3}, "(+1/0)": {"VASP_eV": 2.16, "dft_eV": 2.21, "difference_as_percent_of_the_gap": 1.2}, "(0/−1)": {"VASP_eV": 3.61, "dft_eV": 3.64, "difference_as_percent_of_the_gap": 0.8}}, "formation_energy_from_the_elements_in_mid_gap": {"VASP_eV": 1.09, "dft_eV": 0.95, "difference_as_percent": -13.0}, "search_by_charge": {"+2": "It found no state more than 0.05 eV lower.", "+1": "It found no state more than 0.05 eV lower.", "0": "It found no state more than 0.05 eV lower.", "−1": "It found no state more than 0.05 eV lower."}}, "g0w0": {"method": "Our DFT code ran G₀W₀ from r²SCAN, without spin–orbit coupling, on the host's own cell, with a k-mesh of 4×3×4, and on the defect's closed shells, with the supercell's 72 sites and one k-point. A closed shell's quasiparticle gives the level with the atoms held, and our own code corrects that for the cell's size, taking its charge as a point. VASP's energy of the relaxation that follows is added where an electron leaves, and subtracted where one arrives. A level that takes several electrons at once is the mean of its steps. These levels weren't converged in the cell's size or checked against measurements, and a d or f level can depend strongly on the functional from which G₀W₀ starts.", "host's_gap_eV": 4.09, "levels": {"(+2/+1)": {"r²SCAN's_level_as_percent_of_HSE06's_gap": 44, "as_percent_of_its_gap": 40, "steps": [{"from_charge": 2, "to_charge": 1, "G₀W₀'s_level_with_the_atoms_held_eV": 2.27, "r²SCAN's_relaxation_energy_eV": 0.66, "change_in_a_larger_supercell_eV": 0.02}]}}}}, "HSE06": {"method": {"name": "HSE06 supercell at one k-point, with the atoms relaxed from where r²SCAN left them after a search in PBEsol, and corrected for its size, with r²SCAN's changes of energy in a larger supercell of 144 atoms", "program": "Our DFT code, after the semilocal runs in VASP 6.6.1, with our own scripts for the search, the relaxations and the size correction", "known_error": "As it's run here, against 45 measured levels of 3d metals on a site (19 in Si or Ge), this method was 0.18 eV off on average, or 16% of the gap (101% at worst), where guessing mid-gap is 24% off. Any that it didn't find in the gap (7) count as at its edge. That missed our pass mark, since it often mistook the change from one guest to another. As it's run here, 30 levels of 3d metals were 0.18 eV from measured ones on average, or 21% of their mean depth. Any that it didn't find in the gap (5) count as at its edge. The tests of the method as it's run here weren't blind: the calculation, and our rules for which values count, were refined after results on those cases had been seen, though nothing was fitted to them."}, "values": {"host_band_gap_eV": 3.73, "stable_charges": [2, 1, 0, -1], "transition_levels": [{"charges": "+2/+1", "above_valence_band_eV": 1.27, "below_conduction_band_eV": 2.46}, {"charges": "+1/0", "above_valence_band_eV": 1.9, "below_conduction_band_eV": 1.83}, {"charges": "0/-1", "above_valence_band_eV": 3.53, "below_conduction_band_eV": 0.2}], "capture_of_a_carrier": {"charge_before": 0, "captures": "hole", "zero_phonon_line_eV": 1.9, "relaxation_energy_eV": 0.78, "mean_phonon_energy_meV": 79, "huang_rhys_factor": 9.8, "classical_barrier_to_nonradiative_capture_eV": 0.4, "emission_peak_if_radiative_eV": 1.12, "emission_width_at_300_K_eV": 0.61}}}, "DD-RSH-CAM": {"method": {"name": "DD-RSH-CAM supercell at one k-point, with the atoms relaxed from where r²SCAN left them after a search in PBEsol, and corrected for its size, with r²SCAN's changes of energy in a larger supercell of 144 atoms", "program": "Our DFT code, after the semilocal runs in VASP 6.6.1, with our own scripts for the search, the relaxations and the size correction", "known_error": "As it's run here, against 42 measured levels of 3d metals on a site (19 in Si or Ge), this method was 0.23 eV off on average, or 19% of the gap (89% at worst), where guessing mid-gap is 24% off. Any that it didn't find in the gap (7) count as at its edge. That missed our pass mark, since it often mistook the change from one guest to another. It gave no value for 3 more. As it's run here, 27 levels of 3d metals were 0.44 eV from measured ones on average, or 51% of their mean depth. We count that as a miss. Any that it didn't find in the gap (7) count as at its edge. It gave no value for 3 more, which may be the harder ones. The tests of the method as it's run here weren't blind: the calculation, and our rules for which values count, were refined after results on those cases had been seen, though nothing was fitted to them."}, "values": {"host_band_gap_eV": 4.26, "stable_charges": [2, 1, 0, -1], "transition_levels": [{"charges": "+2/+1", "above_valence_band_eV": 1.28, "below_conduction_band_eV": 2.98}, {"charges": "+1/0", "above_valence_band_eV": 1.88, "below_conduction_band_eV": 2.38}, {"charges": "0/-1", "above_valence_band_eV": 3.96, "below_conduction_band_eV": 0.3}], "capture_of_a_carrier": {"charge_before": 1, "captures": "electron", "zero_phonon_line_eV": 2.38, "relaxation_energy_eV": 0.91, "mean_phonon_energy_meV": 89, "huang_rhys_factor": 10.2, "classical_barrier_to_nonradiative_capture_eV": 0.59, "emission_peak_if_radiative_eV": 1.47, "emission_width_at_300_K_eV": 0.69}}}}, "formation_energy_from_the_elements_in_mid_gap": {"about": "The guest comes from its element at 0 K, and any atom that it replaces returns to its own, so no compound limits their chemical potentials. The Fermi level is in the middle of HSE06's gap, and each method has its own lowest charge there. The elements have r²SCAN's structures and magnetic orders in each method, but for weak moments and moves worth under 0.05 eV, and any change that r²SCAN found in a larger supercell is added in each. Unless it's noted otherwise, the r²SCAN and rev-vdW-DF2 values are VASP's, shifted by our DFT code's difference from it on single points in r²SCAN. The HSE06 value comes from the same code and supercells as its levels, with no dispersion forces. The rev-vdW-DF2 value comes from single points in VASP on r²SCAN's structures and spins, at each charge within 0.5 eV of the lowest in r²SCAN. HSE06's and rev-vdW-DF2's formation energies haven't been checked against measurements. HSE06's value rests on elemental V, and a hybrid is poorly suited to a metal with partly filled d bands.", "r²SCAN": {"program": "VASP, shifted towards our DFT code", "charge": 1, "energy_eV": 0.95}, "HSE06": {"program": "our DFT code", "charge": 1, "energy_eV": 0.57, "by_charge_with_fermi_level_at_valence_band_top_eV": {"+2": -2.56, "+1": -1.29, "0": 0.6, "−1": 4.14}}, "rev-vdW-DF2": {"program": "VASP, shifted towards our DFT code", "charge": 1, "energy_eV": 1.28}, "agreement": {"on_the_sign": "they agree", "spread_eV": 0.71, "spread_as_percent_of_the_mean_size": 76}}, "explaining_quantities": {"about": "These are for the first supercell, and the charges that came out stable, except those whose energy is only an estimate. Each functional relaxes from the last one's structure, and stops once it's predicted to gain under 8 meV more (16 in r²SCAN, after its first step), so distances may be a few hundredths of an Å off its own minimum, or still the last one's. One k-point can split bonds that should be equal, by as much as 6% for a soft centre in a narrow gap, and so a splitting of that size doesn't show a real distortion. A guest's move off its site may be false too. Orbitals are Kohn–Sham ones at the supercell's one k-point, which misses the band edges, and count from that functional's own valence-band top with no correction for the cell's charge, so they aren't transition levels. The nearest atoms needn't all be bonded.", "host_band_edges_on_r²SCAN's_structure_with_the_mean_potentials_aligned": {"r²SCAN": {"valence_band_top_eV": 0.0, "conduction_band_bottom_eV": 2.99}, "HSE06": {"valence_band_top_eV": -0.67, "conduction_band_bottom_eV": 3.04}}, "host_static_permittivity_in_r²SCAN_principal_values": [9.7, 9.8, 11.6], "r²SCAN": {"moments_and_shares": "within VASP's atomic spheres", "nearest_atoms_of_the_replaced_atom_Å": {"N": [1.86, 1.95, 2.0, 2.0]}, "by_charge": {"+2": {"nearest_atoms_Å": {"N": [1.76, 1.86, 1.92, 1.92]}, "guest_off_its_site_Å": 0.08, "largest_move_of_a_host_atom_Å": 0.18, "the_cell's_moment_μB": 0, "highest_filled_orbital": {"eV": -0.12, "percent_on_the_guest": 0}, "lowest_empty_orbital": {"eV": 1.78, "percent_on_the_guest": 79}}, "+1": {"nearest_atoms_Å": {"N": [1.83, 1.94, 2.01, 2.01]}, "guest_off_its_site_Å": 0.06, "largest_move_of_a_host_atom_Å": 0.1, "the_cell's_moment_μB": 1, "moment_on_the_guest_μB": 0.96, "highest_filled_orbital": {"eV": 1.2, "percent_on_the_guest": 76}, "lowest_empty_orbital": {"eV": 1.88, "percent_on_the_guest": 77}}, "0": {"nearest_atoms_Å": {"N": [1.93, 2.07, 2.07, 2.07]}, "guest_off_its_site_Å": 0.11, "largest_move_of_a_host_atom_Å": 0.12, "the_cell's_moment_μB": 2, "moment_on_the_guest_μB": 1.76, "highest_filled_orbital": {"eV": 1.52, "percent_on_the_guest": 77}, "lowest_empty_orbital": {"eV": 3.08, "percent_on_the_guest": 77}}, "-1": {"nearest_atoms_Å": {"N": [1.98, 2.15, 2.16, 2.21]}, "guest_off_its_site_Å": 0.11, "largest_move_of_a_host_atom_Å": 0.22, "the_cell's_moment_μB": 3, "moment_on_the_guest_μB": 2.27, "highest_filled_orbital": {"eV": 2.45, "percent_on_the_guest": 73}, "lowest_empty_orbital": {"eV": 3.58, "percent_on_the_guest": 59}}}}, "HSE06": {"moments_and_shares": "Hirshfeld's and Voronoi's, in our DFT code", "nearest_atoms_of_the_replaced_atom_Å": {"N": [1.86, 1.95, 2.0, 2.0]}, "by_charge": {"+2": {"nearest_atoms_Å": {"N": [1.74, 1.84, 1.9, 1.9]}, "guest_off_its_site_Å": 0.05, "largest_move_of_a_host_atom_Å": 0.18, "the_cell's_moment_μB": 0, "highest_filled_orbital": {"eV": -0.12, "percent_on_the_guest": 0}, "lowest_empty_orbital": {"eV": 2.99, "percent_on_the_guest": 65}}, "+1": {"nearest_atoms_Å": {"N": [1.81, 1.92, 1.98, 1.98]}, "guest_off_its_site_Å": 0.06, "largest_move_of_a_host_atom_Å": 0.12, "the_cell's_moment_μB": 1, "moment_on_the_guest_μB": 0.92, "highest_filled_orbital": {"eV": 0.64, "percent_on_the_guest": 54}, "lowest_empty_orbital": {"eV": 3.22, "percent_on_the_guest": 64}}, "0": {"nearest_atoms_Å": {"N": [1.93, 2.05, 2.06, 2.06]}, "guest_off_its_site_Å": 0.1, "largest_move_of_a_host_atom_Å": 0.1, "the_cell's_moment_μB": 2, "moment_on_the_guest_μB": 1.76, "highest_filled_orbital": {"eV": 1.06, "percent_on_the_guest": 60}, "lowest_empty_orbital": {"eV": 4.26, "percent_on_the_guest": 44}}, "-1": {"nearest_atoms_Å": {"N": [2.02, 2.16, 2.16, 2.21]}, "guest_off_its_site_Å": 0.1, "largest_move_of_a_host_atom_Å": 0.22, "the_cell's_moment_μB": 3, "moment_on_the_guest_μB": 2.44, "highest_filled_orbital": {"eV": 2.49, "percent_on_the_guest": 62}, "lowest_empty_orbital": {"eV": 4.54, "percent_on_the_guest": 4}}}}, "DD-RSH-CAM": {"moments_and_shares": "Hirshfeld's and Voronoi's, in our DFT code", "nearest_atoms_of_the_replaced_atom_Å": {"N": [1.86, 1.95, 2.0, 2.0]}, "by_charge": {"+2": {"nearest_atoms_Å": {"N": [1.73, 1.83, 1.88, 1.88]}, "guest_off_its_site_Å": 0.05, "largest_move_of_a_host_atom_Å": 0.18, "the_cell's_moment_μB": 0, "highest_filled_orbital": {"eV": -0.11, "percent_on_the_guest": 0}, "lowest_empty_orbital": {"eV": 4.11, "percent_on_the_guest": 61}}, "+1": {"nearest_atoms_Å": {"N": [1.81, 1.91, 1.97, 1.97]}, "guest_off_its_site_Å": 0.05, "largest_move_of_a_host_atom_Å": 0.11, "the_cell's_moment_μB": 1, "moment_on_the_guest_μB": 0.97, "highest_filled_orbital": {"eV": -0.02, "percent_on_the_guest": 19}, "lowest_empty_orbital": {"eV": 4.21, "percent_on_the_guest": 60}}, "0": {"nearest_atoms_Å": {"N": [1.94, 2.05, 2.07, 2.07]}, "guest_off_its_site_Å": 0.09, "largest_move_of_a_host_atom_Å": 0.1, "the_cell's_moment_μB": 2, "moment_on_the_guest_μB": 1.81, "highest_filled_orbital": {"eV": 0.25, "percent_on_the_guest": 36}, "lowest_empty_orbital": {"eV": 5.09, "percent_on_the_guest": 11}}, "-1": {"nearest_atoms_Å": {"N": [2.08, 2.19, 2.19, 2.19]}, "guest_off_its_site_Å": 0.12, "largest_move_of_a_host_atom_Å": 0.25, "the_cell's_moment_μB": 3, "moment_on_the_guest_μB": 2.57, "highest_filled_orbital": {"eV": 2.02, "percent_on_the_guest": 62}, "lowest_empty_orbital": {"eV": 5.16, "percent_on_the_guest": 2}}}}}, "structure": {"host": {"relaxed_in": "r²SCAN", "relaxed_by": "our DFT code", "cell": {"a": 11.845, "b": 3.271, "c": 5.736, "beta": 118.34}, "sites": [["Y", "2a", 0, 0, 0], ["Al", "2a", 0.2359, 0, 0.8852], ["Al", "2a", 0.4979, 0, 0.4855], ["Al", "2a", 0.7508, 0, 0.414], ["N", "2a", 0.053, 0, 0.6809], ["N", "2a", 0.3036, 0, 0.2896], ["N", "2a", 0.5731, 0, 0.2669], ["N", "2a", 0.7878, 0, 0.784]], "starting_structure": "an ordered model of a disordered alloy, made by putting other elements into a structure from the Materials Project or the Crystallography Open Database and relaxing it with the learned potential PET-OMat"}, "defect_in_r²SCAN": {"supercell_vectors_Å": [[0.0, -9.812, 0.0], [9.133, 0.0, 5.029], [-8.634, -4.906, 5.067]], "the_16_nearest_atoms_from_the_guest_by_charge_Å": {"+2": [["N", -1.63, 0.0, -0.67], ["N", -0.58, -0.01, 1.77], ["N", 0.87, 1.59, -0.65], ["N", 0.86, -1.59, -0.64], ["N", 2.79, -0.01, 1.31], ["Al", 2.74, 1.63, 0.35], ["Al", 2.74, -1.64, 0.35], ["Y", 1.34, -0.01, 2.95], ["Al", -1.52, 1.69, 2.34], ["Al", -1.52, -1.7, 2.34], ["Y", -1.9, -1.62, -2.13], ["Y", -1.9, 1.62, -2.13], ["Al", -0.09, 3.31, -0.03], ["Al", -3.29, 0.0, 0.36], ["Al", -0.09, -3.32, -0.03], ["Al", 1.2, 1.62, -2.81]], "+1": [["N", -1.7, 0.0, -0.69], ["N", -0.63, 0.0, 1.83], ["N", 0.92, -1.65, -0.67], ["N", 0.93, 1.65, -0.67], ["N", 2.77, 0.0, 1.31], ["Al", 2.71, 1.64, 0.34], ["Al", 2.71, -1.65, 0.34], ["Y", 1.31, 0.0, 2.95], ["Al", -1.52, 1.67, 2.36], ["Y", -1.9, -1.62, -2.11], ["Al", -1.52, -1.67, 2.36], ["Y", -1.91, 1.63, -2.11], ["Al", -0.06, -3.29, -0.03], ["Al", -0.06, 3.29, -0.03], ["Al", -3.28, 0.0, 0.37], ["Al", 1.21, 1.64, -2.75]], "0": [["N", -1.79, 0.0, -0.72], ["N", -0.74, 0.0, 1.94], ["N", 0.91, 1.72, -0.7], ["N", 0.91, -1.73, -0.7], ["N", 2.71, 0.0, 1.29], ["Al", 2.64, 1.65, 0.32], ["Al", 2.64, -1.66, 0.32], ["Y", 1.22, 0.0, 2.93], ["Al", -0.11, 3.29, -0.03], ["Y", -1.95, -1.63, -2.1], ["Al", -0.11, -3.29, -0.03], ["Y", -1.95, 1.63, -2.1], ["Al", -1.59, 1.65, 2.38], ["Al", -1.59, -1.65, 2.38], ["Al", -3.3, 0.0, 0.38], ["Al", 1.16, 1.65, -2.73]], "-1": [["N", -1.9, 0.0, -0.58], ["N", 0.99, -1.8, -0.64], ["N", 0.99, 1.8, -0.65], ["N", -0.77, 0.0, 2.07], ["N", 2.75, 0.0, 1.38], ["Y", -1.88, 1.59, -1.98], ["Y", -1.88, -1.59, -1.98], ["Al", 2.67, -1.66, 0.41], ["Al", 2.67, 1.66, 0.41], ["Y", 1.21, 0.0, 2.98], ["Al", -0.07, -3.28, 0.06], ["Al", -0.07, 3.29, 0.05], ["Al", 1.18, -1.63, -2.61], ["Al", 1.18, 1.63, -2.62], ["Al", -1.58, 1.64, 2.49], ["Al", -1.59, -1.64, 2.49]]}}}, "notes": {"on all the methods": ["Charges from +2 to −4 were calculated, in a supercell of 72 atoms whose images lie 9.8 Å apart. There, at one mean-value k-point, away from Γ, VASP relaxed 157 defect structures with PBEsol, and then, with r²SCAN, the best at each charge that the defect held. A relaxation stops, often at its first step in the second functional, once it is predicted to gain under 4 meV more in the first or 8 meV in the second (16 after its first step), and that gain is counted. One that runs out of steps may have up to 50 meV left. The size correction (after Kumagai and Oba) uses a static permittivity of 9.7 to 11.6 by axis. Of the structures in PBEsol, 16 began from random distortions on the reported site, at charges of +2, +1, 0 and −1. Where PBEsol left other forms near the best there, the lowest few were relaxed in r²SCAN too. Last, one in PBEsol began from the best structure of a nearby charge. That stage found no clearly lower state that is counted. Each of three sites of Al had its own search through the charges. The numbers here are for the site Al3, on which the defect costs least in r²SCAN, to within 0.05 eV, at a charge of 0.", "The levels on the other sites are only for information, and are from r²SCAN's energies in the first supercell, counted from HSE06's valence-band top.", "Only the nearest neighbours are listed, so longer bonds may be left out.", "An element's sites are numbered in the order in which the structure lists them.", "Every value leaves out spin–orbit coupling, which in r²SCAN hardly changes the host's gap.", "The host was relaxed with its symmetry kept. On a coarser k-mesh that both codes took, VASP's gap with the supercell's PAW files differs from our DFT code's in HSE06 by −0.021 eV (−0.6%), and in DD-RSH-CAM by −0.032 eV (−0.8%).", "DD-RSH-CAM's share of exact exchange comes from the electronic permittivity in r²SCAN, and wasn't made self-consistent. Fitted to the screening in the random-phase approximation on r²SCAN's bands, its inverse range is 1.39 Å⁻¹.", "The search can still miss a lower structure. In 91 settled defects of a random sample, twelve further random starting structures at each charge that they held lowered the least energy at some Fermi level by over 0.1 eV in 11, in r²SCAN's first supercell. The median of those falls was 0.4 eV (17% of the gap), and the largest 1.9 eV. Counting unstable charges too, 27 of 424 states fell by over 0.1 eV. This record's values include no such further random structures.", "To scale any error here, 0.1 eV is 2.7% of this crystal's gap in HSE06. The tests and other runs of ours that the methods' notes cite mostly used earlier builds of the programs."], "on r²SCAN": ["Aligned by the mean electrostatic potential, HSE06's valence-band top lies 0.67 eV below r²SCAN's, and its conduction-band bottom 0.05 eV above r²SCAN's, whose gap is 2.99 eV with the supercell's settings. Unless it is said below, a deep level stays put while those edges move, so its depth changes by that edge's shift.", "With r²SCAN, VASP also relaxed the states that are stable or nearly so in a larger supercell, of 144 atoms whose images lie 12.4 Å apart, and corrected them likewise. That changed their energies by −0.01 eV at +2, +0.01 eV at +1, 0.00 eV at 0 and −0.01 eV at −1. The results include those changes, while the structures and the relaxation that follows a capture are the first cell's. Any other charge takes the change of the nearest one that was repeated. Counting from the valence-band top, the first cell alone gave (+2/+1) at 1.61 eV; (+1/0) at 2.17 eV; (0/−1) at 3.63 eV.", "At a charge of +2, it has 4 N at 1.76 to 1.92 Å, where Al had 4 N at 1.86 to 2.00 Å. At a charge of +1, with one unpaired electron and 90% of the atoms' spin on one V, it has 4 N at 1.83 to 2.01 Å, where Al had 4 N at 1.86 to 2.00 Å. At a charge of 0, with two unpaired electrons and 94% of the atoms' spin on one V, it has 4 N at 1.93 to 2.07 Å, where Al had 4 N at 1.86 to 2.00 Å. At a charge of −1, with three unpaired electrons and 92% of the atoms' spin on one V, it has 4 N at 1.98 to 2.21 Å, where Al had 4 N at 1.86 to 2.00 Å.", "These energies put the crystal 276 meV per atom above its competing phases of other formulas, so it is taken as level with them, which narrows the chemical potentials' range or fixes them.", "At a charge of +2 the defect can capture an electron from the conduction-band bottom, which frees 2.08 eV. The atoms then move, by 1.0 amu^½ Å in mass-weighted distance, and give 0.66 eV to phonons, so the emission peaks at 1.42 eV. Of that relaxation, 0.19 eV is the correction for the cell's size, mostly for the ions' polarisation beyond it. The motion and its forces are only those within the cell. By the forces that set off that motion, the phonons' mean energy is 88 meV, and so the Huang–Rhys factor is 7.5. That makes the band 0.57 eV wide at half its height in the cold, and 0.58 eV at 300 K. The two states' parabolas cross 0.77 eV up, which is the classical barrier to capture without light. Any error in HSE06's gap passes into these energies. Stiff modes rule the phonons' mean energy, so the Huang–Rhys factor is a lower bound. This isn't the light of a transition within V's own d or f shells, which wasn't calculated. In our tests of an earlier version of this method in GaN, emission peaks were 0.15 to 0.9 eV too low, or 4 to 26% of its gap.", "Where V has a partly filled d or f shell, its levels are less sure, since r²SCAN misplaces such a shell.", "With the Fermi level at the valence-band top, the formation energy is 13.63 eV at a charge of −3 and 18.59 eV at −4. By these runs those charges are never stable, and in a larger cell the defect may not keep them.", "N₂ is taken as no richer than at 1000 K and 1 bar, and all else is at 0 K. With the Fermi level less than 1.54 eV above the valence-band top its energy is below zero, so it would form until it had pushed the Fermi level back. No growth is in equilibrium with so unstable a crystal. ", "The level (0/−1) lies so near the conduction-band bottom that the charge −1 may not be stable. HSE06 often makes so wide a gap too narrow, by a few tenths of an eV or, in the widest, by over 2 eV, so levels may lie further from one edge or both than is given, and one just inside the true gap may be missed. The edges' error also passes into the formation energies of charged states, and of those with a shallow or localised carrier.", "The chemical potentials rest on energies at 0 K in r²SCAN, by our DFT code, of the elements, the host and any competing phases, each relaxed within its symmetry and searched for lower magnetic states in small cells. Those phases were picked from lists of known and predicted crystals by earlier calculations and learned potentials' estimates, so one may have been missed. Unmeasured cells that seem to be only the host with a little of the guest weren't counted.", "The formation energy depends only on the difference between the two chemical potentials, and other pairs may give the same."], "on HSE06": ["Our DFT code then relaxed the perfect cell and seven of the defect's structures in HSE06, on the same lattice. The perfect cell's atoms moved by up to 0.01 Å, which gained 0.02 eV, and the defect's structures were given the same moves beforehand. The valence-band top and the gap of 3.73 eV are HSE06's by our DFT code for the crystal's own cell, whose atoms were relaxed likewise, but on a k-mesh and with its symmetry kept. That widened the gap by 0.02 eV.", "At each structure's end our DFT code searched for a lower electronic state, with the net spin free. The atoms were held in that search, so it can miss a state that is lower only once they have moved. For the states that count it found none more than 0.03 eV lower.", "With r²SCAN, VASP also relaxed the states that are stable or nearly so in a larger supercell, of 144 atoms whose images lie 12.4 Å apart, and corrected them likewise. That changed their energies by −0.01 eV at +2, +0.01 eV at +1, 0.00 eV at 0 and −0.01 eV at −1. HSE06 wasn't run in that cell, and its energies at those charges are given the same changes. Any other charge takes the change of the nearest one that was repeated.", "As the Fermi level rises through the gap, the defect's charge goes from +2 to +1, then 0, then −1. (+2/+1) lies 1.27 eV above the valence-band top and 2.46 eV below the conduction-band bottom. (+1/0) lies 1.90 eV above the valence-band top and 1.83 eV below the conduction-band bottom. (0/−1) lies 3.53 eV above the valence-band top and 0.20 eV below the conduction-band bottom.", "At a charge of +2, it has 4 N at 1.74 to 1.90 Å, where Al had 4 N at 1.86 to 2.00 Å. At a charge of +1, with one unpaired electron and 91% of the atoms' spin on one V, it has 4 N at 1.81 to 1.98 Å, where Al had 4 N at 1.86 to 2.00 Å. At a charge of 0, with two unpaired electrons and 88% of the atoms' spin on one V, it has 4 N at 1.93 to 2.06 Å, where Al had 4 N at 1.86 to 2.00 Å. At a charge of −1, with three unpaired electrons and 81% of the atoms' spin on one V, it has 4 N at 2.02 to 2.21 Å, where Al had 4 N at 1.86 to 2.00 Å.", "The defect's own relaxation in HSE06 gained 0.05 eV at +2, 0.03 eV at +1, 0.01 eV at 0, 0.04 eV at −1, 0.03 eV at −2, 0.02 eV at −3 and 0.02 eV at −4.", "At a charge of 0 the defect can capture a hole from the valence-band top, which frees 1.90 eV. The atoms then move, by 1.1 amu^½ Å in mass-weighted distance, and give 0.78 eV to phonons, so the emission peaks at 1.12 eV. Of that relaxation, 0.21 eV is the correction for the cell's size, mostly for the ions' polarisation beyond it. The motion and its forces are only those within the cell. By the forces that set off that motion, the phonons' mean energy is 79 meV, and so the Huang–Rhys factor is 9.8. That makes the band 0.59 eV wide at half its height in the cold, and 0.61 eV at 300 K. The two states' parabolas cross 0.40 eV up, which is the classical barrier to capture without light. Any error in HSE06's gap passes into these energies. Stiff modes rule the phonons' mean energy, so the Huang–Rhys factor is a lower bound. This isn't the light of a transition within V's own d or f shells, which wasn't calculated. This hybrid's light, as it's calculated here, wasn't checked against measurement.", "Where V has a partly filled d or f shell, its levels are less sure, since its starting structures and spins come from semilocal functionals, and a hybrid too can misplace such a shell.", "HSE06 often makes so wide a gap too narrow, by a few tenths of an eV or, in the widest, by over 2 eV, so levels may lie further from one edge or both than is given, and one just inside the true gap may be missed."], "on DD-RSH-CAM": ["Our DFT code then relaxed the perfect cell and seven of the defect's structures in DD-RSH-CAM, on the same lattice. The perfect cell's atoms moved by up to 0.01 Å, which gained 0.03 eV, and the defect's structures were given the same moves beforehand. The valence-band top and the gap of 4.26 eV are DD-RSH-CAM's by our DFT code for the crystal's own cell, whose atoms were relaxed likewise, but on a k-mesh and with its symmetry kept. That widened the gap by 0.04 eV. DD-RSH-CAM's share of exact exchange falls from 100% at short range to 20% at long range, which is the inverse of the crystal's electronic permittivity, and is half way between at 0.3 Å.", "At each structure's end our DFT code searched for a lower electronic state, with the net spin free. The atoms were held in that search, so it can miss a state that is lower only once they have moved. At a charge of −3 the state that counts is that search's, with three unpaired electrons, and lies 0.06 eV below the state with five unpaired electrons from which the search began, which is part of its gain on relaxing.", "With r²SCAN, VASP also relaxed the states that are stable or nearly so in a larger supercell, of 144 atoms whose images lie 12.4 Å apart, and corrected them likewise. That changed their energies by −0.01 eV at +2, +0.01 eV at +1, 0.00 eV at 0 and −0.01 eV at −1. DD-RSH-CAM wasn't run in that cell, and its energies at those charges are given the same changes. Any other charge takes the change of the nearest one that was repeated.", "As the Fermi level rises through the gap, the defect's charge goes from +2 to +1, then 0, then −1. (+2/+1) lies 1.28 eV above the valence-band top and 2.98 eV below the conduction-band bottom. (+1/0) lies 1.88 eV above the valence-band top and 2.38 eV below the conduction-band bottom. (0/−1) lies 3.96 eV above the valence-band top and 0.30 eV below the conduction-band bottom.", "At a charge of +2, it has 4 N at 1.73 to 1.88 Å, where Al had 4 N at 1.86 to 2.00 Å. At a charge of +1, with one unpaired electron and 93% of the atoms' spin on one V, it has 4 N at 1.81 to 1.97 Å, where Al had 4 N at 1.86 to 2.00 Å. At a charge of 0, with two unpaired electrons and 90% of the atoms' spin on one V, it has 4 N at 1.94 to 2.07 Å, where Al had 4 N at 1.86 to 2.00 Å. At a charge of −1, with three unpaired electrons and 86% of the atoms' spin on one V, it has 4 N at 2.08 to 2.19 Å, where Al had 4 N at 1.86 to 2.00 Å.", "The defect's own relaxation in DD-RSH-CAM gained 0.10 eV at +2, 0.04 eV at +1, 0.03 eV at 0, 0.12 eV at −1, 0.13 eV at −2, 0.30 eV at −3 and 0.08 eV at −4.", "At a charge of +1 the defect can capture an electron from the conduction-band bottom, which frees 2.38 eV. The atoms then move, by 1.1 amu^½ Å in mass-weighted distance, and give 0.91 eV to phonons, so the emission peaks at 1.47 eV. Of that relaxation, 0.21 eV is the correction for the cell's size, mostly for the ions' polarisation beyond it. The motion and its forces are only those within the cell. By the forces that set off that motion, the phonons' mean energy is 89 meV, and so the Huang–Rhys factor is 10. That makes the band 0.67 eV wide at half its height in the cold, and 0.69 eV at 300 K. The two states' parabolas cross 0.59 eV up, which is the classical barrier to capture without light. Any error in DD-RSH-CAM's gap passes into these energies. Stiff modes rule the phonons' mean energy, so the Huang–Rhys factor is a lower bound. This isn't the light of a transition within V's own d or f shells, which wasn't calculated. This hybrid's light, as it's calculated here, wasn't checked against measurement.", "Where V has a partly filled d or f shell, its levels are less sure, since its starting structures and spins come from semilocal functionals, and a hybrid too can misplace such a shell."]}, "run_times": ["HSE06 single point, with a search for lower states, in our DFT code, 2 runs (72 atoms): 175 to 568 s each on 8 vCPUs (AMD EPYC).", "HSE06 relaxation, with a search for lower states, in our DFT code, 8 runs (72 atoms): 117 to 2,534 s each on 8 vCPUs (AMD EPYC, Intel Xeon).", "HSE06 band edges of the host in our DFT code (8 atoms): 15 s on 16 vCPUs (AMD EPYC).", "HSE06 relaxation of the host's own cell in our DFT code (8 atoms): 34 s on 8 vCPUs (AMD EPYC).", "HSE06 band edges of the host in our DFT code (8 atoms): 35 s on 8 vCPUs (Intel Xeon).", "DD-RSH-CAM single point, with a search for lower states, in our DFT code, 2 runs (72 atoms): 261 to 786 s each on 8 vCPUs (AMD EPYC, Intel Xeon).", "DD-RSH-CAM relaxation, with a search for lower states, in our DFT code, 8 runs (72 atoms): 179 to 9,822 s each on 8 vCPUs (AMD EPYC, Intel Xeon).", "DD-RSH-CAM band edges of the host in our DFT code (8 atoms): 25 s on 16 vCPUs (AMD EPYC).", "DD-RSH-CAM relaxation of the host's own cell in our DFT code (8 atoms): 42 s on 8 vCPUs (AMD EPYC).", "DD-RSH-CAM band edges of the host in our DFT code (8 atoms): 39 s on 8 vCPUs (AMD EPYC).", "HSE06 single point of a reference in our DFT code, 2 runs (1 atoms): 12 to 29 s each on 8 vCPUs (AMD EPYC).", "r²SCAN single point, with a search for lower states, in our DFT code, 5 runs (72 atoms): 29 to 121 s each on 8 vCPUs (AMD EPYC).", "r²SCAN single point of a reference in our DFT code, 2 runs (1 atoms): 3 to 5 s each on 8 vCPUs (AMD EPYC, Intel Xeon).", "G₀W₀ of the host in our DFT code (8 atoms): 34 s on 16 vCPUs (Intel Xeon).", "G₀W₀ of a doped supercell in our DFT code (72 atoms): 76 s on 16 vCPUs (Intel Xeon)."]}